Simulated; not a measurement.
{"series": "Exchange of hydroxide, oxide or water for HF, to give Sn(IV) with n × fluoride, at a net charge of 0", "what_changes": "the number of ligands, n", "about": "These values are gathered from the members' own records, and the series may have further members that aren't given here. A pair of members is compared in the methods that have both. The methods disagree on it if two put it in opposite orders, each by more than any stated margin, and it's otherwise too close to tell if one is within that margin. Signs are counted likewise. A percentage is null where the mean size is within the margin. Agreement between methods doesn't show that they're right.", "quantities": [{"quantity": "log₁₀ K of exchange, with 12 outer waters", "methods_and_checks": ["Single points in def2-TZVPD and SMD water, with any CCSD(T) in a local approximation (DLPNO) and near its basis limit, on B3LYP-D4's structures and vibrations of the lowest forms that a learned potential proposed, at 25 °C. Any CCSD(T) has ωB97M-V's outer waters. All methods share their arrangements, which scatter by about 6 kJ/mol a solute, so small differences between members may be chance. We found too few measured constants of this sort to check it. As a rough guide, this is the check of our binding constants. Against 553 binding constants that were measured, or follow from measured constants, ωB97M-V's values with 12 outer waters were 2.5 powers of ten off on average (50% of their mean size), with a mean error of +1.8."], "members": [{"member": "n = 1", "note": "[Sn(OH)₄(H₂O)₂] + HF ⇌ [SnF(OH)₃(H₂O)₂] + H₂O.", "ωB97M-V": 3.8, "PBE0-D3(BJ)": 3.4, "r²SCAN-D4": 2.6, "CCSD(T)": 3.5}, {"member": "n = 2", "note": "[SnF(OH)₃(H₂O)₂] + HF ⇌ [SnF₂(OH)₂(H₂O)₂] + H₂O.", "ωB97M-V": 6.8, "PBE0-D3(BJ)": 5.3, "r²SCAN-D4": 4.9, "CCSD(T)": 6.5}, {"member": "n = 3", "note": "[SnF₂(OH)₂(H₂O)₂] + HF ⇌ [SnF₃(OH)(H₂O)₂] + H₂O.", "ωB97M-V": 3.7, "PBE0-D3(BJ)": 3.4, "r²SCAN-D4": 2.9, "CCSD(T)": 3.4}, {"member": "n = 4", "note": "[SnF₃(OH)(H₂O)₂] + HF ⇌ [SnF₄(H₂O)₂] + H₂O.", "ωB97M-V": 2.8, "PBE0-D3(BJ)": 2.8, "r²SCAN-D4": 2.4, "CCSD(T)": 2.5}], "agreement": {"margin": 0.5, "all methods": {"on_each_member's_sign": {"agree": 4, "disagree": 0}, "on_each_pair's_order": {"agree": 3, "disagree": 0, "too_close_to_tell": 3}}, "PBE0-D3(BJ) against ωB97M-V": {"on_each_member's_sign": {"agree": 4, "disagree": 0}, "on_each_pair's_order": {"agree": 5, "disagree": 0, "too_close_to_tell": 1}, "mean_difference": -0.55, "mean_absolute_difference_as_percent_of_the_mean_size": 12.9, "mean_absolute_difference_in_changes_between_members_as_percent_of_their_mean_size": 38.0}, "r²SCAN-D4 against ωB97M-V": {"on_each_member's_sign": {"agree": 4, "disagree": 0}, "on_each_pair's_order": {"agree": 3, "disagree": 0, "too_close_to_tell": 3}, "mean_difference": -1.07, "mean_absolute_difference_as_percent_of_the_mean_size": 25.1, "mean_absolute_difference_in_changes_between_members_as_percent_of_their_mean_size": 40.5}, "CCSD(T) against ωB97M-V": {"on_each_member's_sign": {"agree": 4, "disagree": 0}, "on_each_pair's_order": {"agree": 5, "disagree": 0, "too_close_to_tell": 1}, "mean_difference": -0.3, "mean_absolute_difference_as_percent_of_the_mean_size": 7.0, "mean_absolute_difference_in_changes_between_members_as_percent_of_their_mean_size": 0.0}}}, {"quantity": "log₁₀ K of exchange, with no outer waters", "methods_and_checks": ["Single points in def2-TZVPD and SMD water, with any CCSD(T) in a local approximation (DLPNO) and near its basis limit, on B3LYP-D4's structures and vibrations of the lowest forms that a learned potential proposed, at 25 °C. Each species' form was chosen by ωB97M-V, allowing for outer waters, and so needn't be its lowest without them, or in another method. We found too few measured constants of this sort to check it. As a rough guide, this is the check of our binding constants. Against 553 binding constants that were measured, or follow from measured constants, ωB97M-V's values with no outer waters were 9.3 powers of ten off on average (185% of their mean size), with a mean error of +9.3."], "members": [{"member": "n = 1", "note": "[Sn(OH)₄(H₂O)₂] + HF ⇌ [SnF(OH)₃(H₂O)₂] + H₂O.", "ωB97M-V": 8.4, "PBE0-D3(BJ)": 8.3, "r²SCAN-D4": 8.8, "LC-ωPBE-D3(BJ)": 8.9, "CCSD(T)": 8.1}, {"member": "n = 2", "note": "[SnF(OH)₃(H₂O)₂] + HF ⇌ [SnF₂(OH)₂(H₂O)₂] + H₂O.", "ωB97M-V": 6.8, "PBE0-D3(BJ)": 6.5, "r²SCAN-D4": 7.2, "LC-ωPBE-D3(BJ)": 7.1, "CCSD(T)": 6.5}, {"member": "n = 3", "note": "[SnF₂(OH)₂(H₂O)₂] + HF ⇌ [SnF₃(OH)(H₂O)₂] + H₂O.", "ωB97M-V": 6.1, "PBE0-D3(BJ)": 5.9, "r²SCAN-D4": 6.5, "LC-ωPBE-D3(BJ)": 6.5, "CCSD(T)": 5.9}, {"member": "n = 4", "note": "[SnF₃(OH)(H₂O)₂] + HF ⇌ [SnF₄(H₂O)₂] + H₂O.", "ωB97M-V": 5.8, "PBE0-D3(BJ)": 5.7, "r²SCAN-D4": 6.3, "LC-ωPBE-D3(BJ)": 6.2, "CCSD(T)": 5.5}], "agreement": {"margin": 0.5, "all methods": {"on_each_member's_sign": {"agree": 4, "disagree": 0}, "on_each_pair's_order": {"agree": 5, "disagree": 0, "too_close_to_tell": 1}}, "PBE0-D3(BJ) against ωB97M-V": {"on_each_member's_sign": {"agree": 4, "disagree": 0}, "on_each_pair's_order": {"agree": 5, "disagree": 0, "too_close_to_tell": 1}, "mean_difference": -0.175, "mean_absolute_difference_as_percent_of_the_mean_size": 2.6, "mean_absolute_difference_in_changes_between_members_as_percent_of_their_mean_size": 8.2}, "r²SCAN-D4 against ωB97M-V": {"on_each_member's_sign": {"agree": 4, "disagree": 0}, "on_each_pair's_order": {"agree": 5, "disagree": 0, "too_close_to_tell": 1}, "mean_difference": 0.425, "mean_absolute_difference_as_percent_of_the_mean_size": 6.3, "mean_absolute_difference_in_changes_between_members_as_percent_of_their_mean_size": 3.5}, "LC-ωPBE-D3(BJ) against ωB97M-V": {"on_each_member's_sign": {"agree": 4, "disagree": 0}, "on_each_pair's_order": {"agree": 5, "disagree": 0, "too_close_to_tell": 1}, "mean_difference": 0.4, "mean_absolute_difference_as_percent_of_the_mean_size": 5.9, "mean_absolute_difference_in_changes_between_members_as_percent_of_their_mean_size": 7.1}, "CCSD(T) against ωB97M-V": {"on_each_member's_sign": {"agree": 4, "disagree": 0}, "on_each_pair's_order": {"agree": 5, "disagree": 0, "too_close_to_tell": 1}, "mean_difference": -0.275, "mean_absolute_difference_as_percent_of_the_mean_size": 4.1, "mean_absolute_difference_in_changes_between_members_as_percent_of_their_mean_size": 3.5}}}, {"quantity": "the product's shortest bond from the centre to that ligand, in Å", "methods_and_checks": ["B3LYP-D4 in C-PCM water, with no outer waters. Each species' form was chosen by ωB97M-V, allowing for outer waters, and so needn't be its lowest without them, or in another method."], "members": [{"member": "n = 1", "note": "In [SnF(OH)₃(H₂O)₂].", "B3LYP-D4": 2.007}, {"member": "n = 2", "note": "In [SnF₂(OH)₂(H₂O)₂].", "B3LYP-D4": 1.992}, {"member": "n = 3", "note": "In [SnF₃(OH)(H₂O)₂].", "B3LYP-D4": 1.979}, {"member": "n = 4", "note": "In [SnF₄(H₂O)₂].", "B3LYP-D4": 1.97}]}]}